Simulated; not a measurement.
{"material": "amorphous Ti₅₈Nb₂₃Bi₁₄Si₅ oxide", "nominal_atomic_percent": {"Bi": 4.6, "Nb": 7.55, "O": 67.16, "Si": 1.64, "Ti": 19.05}, "how_its_cells_were_made": "The learned potential PET-MAD-S 1.6 cooled 6 melts of about 100 atoms (starting temperature 3100 to 3300 K) at 68 to 72 K/ps, with its pressure corrected to DFT's, to 45% of their starting temperature, and then to 300 K in a few ps. VASP, in r²SCAN+rVV10 without spin, then relaxed each glass's atoms and volume at 0 K. Springs kept the hot anions from pairing. So fast a quench leaves more disorder than a real glass has, and the composition may really crystallise or unmix.", "cell": "Number 6 of 6. One cell's values scatter about the glass's.", "atoms_in_the_cell": {"Bi": 4, "Nb": 8, "O": 68, "Si": 2, "Ti": 19}, "structure": {"method": "A learned potential's quench, last relaxed in r²SCAN+rVV10 by our DFT code.", "cubic_cell_side_angstrom": 10.734, "positions_angstrom": {"Bi": [[3.5, 8.91, 2.16], [3.03, 5.89, 6.14], [9.91, 4.76, 2.38], [5.58, 3.95, 8.36]], "Nb": [[1.64, 0.04, 5.12], [5.21, 7.4, 9.59], [7.8, 7.84, 1.35], [9.13, 0.55, 6.95], [6.69, 5.73, 5.47], [7.15, 0.1, 0.49], [9.81, 0.99, 1.87], [6.24, 0.6, 3.67]], "O": [[3.1, 10.73, 1.13], [5.16, 5.37, 6.51], [7.55, 7.88, 3.18], [8.19, 5.72, 1.3], [1.88, 1.26, 3.69], [9.32, 3.62, 8.58], [6.18, 7.62, 5.35], [1.91, 9.22, 3.87], [9.34, 2.25, 6.1], [3.1, 4.11, 4.48], [5.29, 3.55, 10.62], [6.7, 7.46, 8.35], [10.57, 10.32, 2.76], [2.37, 4.76, 10.4], [2.97, 9.84, 6.17], [2.05, 7.99, 8.85], [2.29, 5.58, 2.12], [5.85, 4.6, 4.11], [8.41, 6.75, 5.7], [9.91, 4.06, 0.16], [3.66, 7.41, 0.24], [8.74, 1.43, 0.09], [0.76, 7.44, 6.52], [2.23, 1.6, 6.24], [7.03, 3.52, 1.92], [5.86, 0.99, 10.1], [9.87, 2.54, 2.8], [0.49, 6.61, 3.82], [10.71, 10.65, 5.86], [7.32, 1.09, 7.48], [0.69, 9.9, 10.7], [8.5, 9.3, 6.87], [3.78, 6.73, 4.22], [7.93, 0.52, 2.31], [4.7, 1.49, 4.46], [4.98, 9.74, 3.93], [5.65, 0.89, 1.82], [8.79, 9.52, 0.68], [5.61, 9.87, 6.73], [3.2, 1.91, 10.16], [9.93, 0.92, 8.5], [6.34, 9.22, 1.08], [7.1, 2.24, 4.22], [9.77, 8.48, 4.53], [9.47, 6.18, 8.19], [7.36, 9.88, 9.31], [3.91, 7.74, 6.93], [4.58, 9.24, 9.09], [8.31, 4.66, 3.98], [7.5, 4.46, 6.66], [3.81, 2.9, 2.17], [7.5, 10.33, 4.71], [8.63, 7.35, 10.23], [1.12, 2.8, 8.91], [3.28, 3.67, 8.05], [4.59, 1.39, 7.81], [6.29, 6.91, 0.32], [5.07, 5.46, 1.84], [10.17, 8.62, 8.87], [1.35, 5.38, 8.11], [0.38, 6.64, 10.36], [1.46, 8.06, 1.54], [0.51, 1.65, 0.53], [7.27, 4.86, 9.72], [4.62, 5.79, 9.03], [9.79, 7.67, 1.82], [2.24, 0.08, 8.7], [10.47, 4.88, 5.82]], "Si": [[7.1, 3.67, 3.52], [2.0, 4.19, 8.96]], "Ti": [[0.44, 7.04, 8.32], [2.82, 1.74, 7.93], [10.43, 8.41, 0.09], [8.24, 8.44, 8.55], [8.98, 5.41, 9.84], [5.96, 0.21, 8.23], [6.41, 4.87, 0.8], [3.04, 9.16, 8.03], [4.53, 2.05, 0.61], [2.15, 6.4, 0.5], [4.74, 8.87, 5.61], [10.08, 2.45, 9.85], [9.26, 3.93, 6.76], [3.78, 5.27, 3.11], [10.31, 6.68, 5.38], [1.89, 0.5, 10.61], [3.3, 2.41, 3.84], [0.34, 8.38, 3.08], [8.0, 8.56, 4.95]]}}, "density": {"method": "The volume that VASP's r²SCAN+rVV10 gave after the learned potential's quench.", "known_error": "It was 4% from the measured density (root mean square) in 45 oxide glasses and dense films.", "g_per_cm3": 4.88}, "thermal_conductivity": {"method": "Calculated by the harmonic theory of Allen and Feldman, in r²SCAN+rVV10 without spin, by our plane-wave PAW DFT code. That relaxed the cell's atoms again at its volume, to 0.003 eV/Å, and found its force constants by perturbation theory, at 500 eV and Γ. They were interpolated to 4×4×4 wavevectors, with the long-ranged forces of the Born charges. A mode's diffusivity sums its couplings to the others by the heat flux, and we gave that sum's delta function a Gaussian's standard deviation of 1.2 meV, which is four spacings of the lower half of the modes. The modes have Bose–Einstein statistics, and the structure is frozen at every temperature. Anharmonicity, the long free paths of sound waves, any electrons' heat and a film's interfaces are left out.", "known_error": "It usually reads low, and it failed its check on films. For about 55 bulk oxide glasses at room temperature, it gave a median 0.8 of the measured value, and 0.65 to 1.1 for eight in ten. About a quarter of those were measured as diffusivities, which we multiplied by our own heat capacities. For 19 oxide and nitride films the median was 0.8 too, but that range was 0.5 to 1.6, and it predicted the changes between one laboratory's films no better than assuming none. In–Zn and In–Ga–Zn oxides read 0.45 to 0.75, and no oxide of Hf or Zr could be checked. Other temperatures are nearly unchecked, and the cold values can be much lower still, as Si₃N₄'s was at 100 K.", "cautions": ["Some of these results are doubtful; see the notes after them."], "at_300_k_w_per_m_k": 0.945, "along_x_y_and_z_at_300_k_w_per_m_k": [0.883, 1.0, 0.952], "by_temperature_w_per_m_k": {"100 K": 0.431, "150 K": 0.624, "200 K": 0.766, "250 K": 0.87, "300 K": 0.945, "400 K": 1.04, "500 K": 1.1, "600 K": 1.13}, "notes_on_the_results": {"cautions": ["In this cell, some interpolated modes away from Γ are imaginary, and are left out."]}}, "dielectric_response": {"method": "Perturbation theory in r²SCAN+rVV10 by our DFT code, on a shifted 2×2×2 mesh, with the ions' part from the harmonic modes at Γ. One soft mode can dominate that part in a cell.", "known_error": "These weren't themselves checked against measurements. In 356 oxide cells both constants were a median 2% above those of a method in VASP, whose static constant erred by about 25% against measured oxides. That one was 1.6 to 1.8 times too high for five of nine films with much La or Zr, and only 0.4 to 0.6 of the four highest measured constants, those of Nb₂O₅, SrTa₂O₆, LaLuO₃ and a bismuth borate.", "electronic_dielectric_constant": 5.32, "static_dielectric_constant": 35.8, "mean_born_charges_e": {"Bi": 4.82, "Nb": 6.26, "O": -2.62, "Si": 3.74, "Ti": 5.34}}, "run_times": ["r²SCAN+rVV10 relaxation, perturbation theory with a field and Allen–Feldman sums in our DFT code (101 atoms): 575 s on 16 vCPUs (AMD EPYC)."]}